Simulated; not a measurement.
{"material": "amorphous SiO₂/largely crystalline HfO₂ with an oxide layer of 75% Ca and 25% Nb", "family": "dipole layers between amorphous silica and largely crystalline hafnia", "design": {"dopant": "Nb", "codopant": "Ca", "share": 75}, "added_cations_1e14_per_cm2": {"Ca": 5.44, "Nb": 1.81}, "method": "Learned potentials made this structure. NEP89 quenched the two films, and PET-MAD relaxed them, and then, with every mass set to 25 u, melted the middle of the stack at 5000 K, held it at 3200 K for 4.5 ps, cooled it to 1400 K in 9 ps and then to 100 K, and relaxed it. r²SCAN at 500 eV (PAW, Γ point, dipole correction) then relaxed it for up to 12 steps, towards 0.12 eV/Å. Atoms tagged 0 stayed where the potentials put them, and those tagged 2 moved as one body. The undoped stacks' and crystalline oxides' values were calculated beforehand in the DFT code, with the same PAW files. A threshold shift is the vacuum step of a blank, which is the same stack with a layer of HfO₂, less this stack's.", "check_against_measurements": "This method missed its check: for six elements, differences between mean shifts were 0.32 V off, where 0.25 was allowed and predicting no change gives 0.44. That supports a large change's direction, and not its size. The other quantities are unchecked. No measured shift was compared for Ca. No measured shift was compared for Nb.", "limits": "There is no silicon channel, gate metal or fixed charge, and the layer was put at the interface by hand. The potentials have no explicit long-range electrostatics. PET-MAD's energies favour large dipoles more than r²SCAN's do, so it probably exaggerates differences between layers. The slab's free faces can set its gap. The melt's height is fixed by an assumed volume for each oxide, which the added thickness mostly repeats.", "note": "This is one small glass. Its step scatters from glass to glass by 0.6 to 1.2 V, depending on the layer, so only the mean of many is a prediction. A state's shares are as the DFT code divides it among the atoms, and another division would give other shares.", "zero_of_the_shifts": "The blank only adds HfO₂ to HfO₂, which should shift nothing, yet its vacuum step lies 0.26 ± 0.05 V from that of the stack with no layer, for an unknown cause. So the zero of these shifts is unsure by about that much, and those from the blank were mostly more negative than the measured ones.", "threshold_shift_of_all_cells_V": {"mean": -0.777, "standard_error": 0.077, "cells": 128, "mean_from_the_stack_with_no_layer": -0.513}, "r2SCAN": {"vacuum_step_hafnia_less_silica_eV": -1.757, "slab_gap_eV": 3.489, "highest_filled_state_shares": {"Si": 0.04, "O": 0.94, "Hf": 0.0, "Ca": 0.01, "Nb": 0.0}, "lowest_empty_state_shares": {"Si": 0.01, "O": 0.35, "Hf": 0.08, "Ca": 0.01, "Nb": 0.55}, "threshold_shift_V": 0.284, "largest_force_left_eV_per_angstrom": 0.489, "dopants": {"Ca": {"effective_coordination_number": 4.97, "oxygen_bond_angstrom": 2.347, "share_of_its_oxygens_on_Si": 0.84, "share_of_its_oxygens_on_Hf": 0.24}, "Nb": {"effective_coordination_number": 4.25, "oxygen_bond_angstrom": 1.889, "share_of_its_oxygens_on_Si": 0.33, "share_of_its_oxygens_on_Hf": 0.56}}, "Si_O_Si_bridges": 40, "oxygens_on_one_Si": 16, "O_O_bonds": 0}, "structure_from_the_learned_potentials": {"cell_angstrom": [10.5, 10.5, 29.0], "elements": "Si Si O O O O O Si O O Si O O O Si O O O Si O O Si Si O O O O Si O O O O Si O Si O Si O Si O O O O O Si O Si Si Si O O Si Si O O O O O O Si O O O O O Si O Si Si O Si O O O O Hf O Hf Hf Hf O O O O O O Hf Hf Hf O O O Hf Hf Hf O O O O O Hf O O O O Hf Hf O O Hf O Hf O O O Hf Hf O O O Hf Hf O O Hf O Hf Hf O Hf O Hf O O O O O O O O O O O O Ca Ca O O Nb O O O O Ca O O Ca O Nb Ca Ca O O", "tags": "0001110101000000110010010001101100011110110111111000000001011011000101102221221221121121121221121121222211112222121212121211112221221111111122221111111111111111111", "positions_angstrom": [[7.484, 8.54, 6.286], [7.099, 0.85, 6.275], [1.597, 6.34, 5.944], [8.128, 0.072, 11.889], [5.489, 3.087, 11.575], [9.443, 6.922, 10.872], [4.735, 9.194, 8.953], [2.83, 9.117, 11.904], [6.748, 2.186, 5.409], [5.748, 7.32, 12.28], [2.865, 2.581, 6.411], [6.34, 3.605, 7.519], [8.898, 7.745, 6.333], [1.711, 3.65, 5.975], [1.023, 4.974, 6.586], [5.766, 0.5, 7.175], [2.014, 4.783, 14.289], [7.809, 3.975, 12.237], [5.43, 6.338, 6.05], [4.28, 2.982, 5.771], [7.747, 2.253, 10.238], [6.027, 9.98, 8.425], [9.657, 0.68, 8.105], [9.62, 2.959, 14.175], [5.428, 6.012, 7.665], [2.886, 7.628, 7.901], [1.308, 4.886, 8.188], [3.314, 4.488, 15.185], [1.097, 6.022, 10.918], [9.919, 5.189, 6.394], [6.551, 0.14, 9.757], [10.012, 5.102, 12.924], [6.574, 5.019, 8.302], [10.076, 2.051, 8.899], [5.82, 3.424, 5.978], [1.614, 3.205, 10.15], [4.867, 8.38, 12.989], [2.443, 1.473, 13.875], [10.461, 6.416, 12.1], [6.456, 7.503, 5.62], [1.594, 9.935, 12.559], [9.791, 4.51, 9.769], [7.07, 8.876, 7.834], [0.285, 7.602, 13.091], [6.936, 3.428, 10.984], [6.636, 4.705, 9.91], [8.73, 4.259, 13.538], [1.687, 0.078, 14.177], [7.928, 0.634, 10.437], [3.097, 2.569, 8.011], [2.08, 8.963, 5.815], [1.762, 10.338, 6.645], [2.645, 7.499, 6.296], [8.332, 1.097, 7.295], [2.472, 10.2, 8.089], [7.482, 9.965, 5.475], [10.321, 6.966, 8.345], [2.534, 8.814, 10.343], [4.007, 6.961, 5.607], [10.386, 6.029, 9.741], [3.24, 7.791, 12.83], [2.395, 1.121, 5.89], [9.15, 10.367, 9.466], [3.68, 4.755, 9.642], [0.201, 0.15, 6.975], [9.241, 6.435, 7.223], [7.943, 5.784, 7.915], [10.461, 3.017, 10.122], [3.154, 8.936, 8.823], [10.174, 2.408, 11.54], [2.55, 3.888, 8.998], [5.884, 4.93, 5.322], [5.616, 4.184, 21.661], [5.618, 7.684, 21.655], [8.143, 0.69, 21.855], [0.132, 7.714, 19.531], [8.14, 7.688, 21.852], [4.359, 0.684, 23.239], [5.404, 0.668, 19.502], [9.609, 4.186, 23.25], [2.889, 7.681, 21.846], [4.254, 5.688, 19.398], [6.674, 4.181, 17.963], [0.369, 0.697, 21.657], [1.525, 2.472, 19.9], [1.512, 6.042, 19.971], [4.361, 4.182, 23.244], [8.105, 5.954, 18.444], [2.831, 9.379, 18.297], [5.649, 2.436, 23.618], [9.253, 7.619, 17.958], [0.365, 4.184, 21.667], [9.609, 7.687, 23.239], [8.117, 2.427, 18.33], [0.184, 4.218, 19.565], [3.21, 2.43, 23.673], [1.532, 9.4, 19.97], [9.534, 2.383, 19.769], [0.401, 9.438, 23.601], [2.289, 9.474, 15.164], [1.778, 9.434, 22.134], [0.367, 7.683, 21.657], [2.893, 0.687, 21.848], [3.21, 9.432, 23.659], [9.232, 4.26, 18.094], [0.22, 0.687, 19.482], [5.465, 4.093, 19.559], [4.583, 4.199, 14.213], [8.46, 5.942, 23.672], [9.613, 0.688, 23.242], [5.62, 0.694, 21.659], [1.773, 2.434, 22.147], [1.663, 4.358, 18.116], [5.649, 9.435, 23.606], [4.273, 2.435, 19.04], [7.025, 5.936, 22.144], [2.475, 2.533, 17.857], [8.141, 4.187, 21.864], [4.042, 7.757, 18.009], [3.211, 5.937, 23.67], [5.396, 7.672, 19.518], [7.028, 9.438, 22.142], [1.78, 0.618, 18.064], [1.503, 7.77, 17.935], [8.047, 9.384, 18.242], [6.734, 2.452, 20.03], [4.358, 7.681, 23.234], [1.773, 5.931, 22.146], [8.462, 9.437, 23.67], [2.737, 6.135, 18.126], [0.4, 5.939, 23.618], [7.025, 2.438, 22.149], [4.202, 9.526, 19.803], [6.868, 0.74, 18.184], [6.745, 9.4, 19.941], [0.731, 2.461, 16.544], [6.749, 5.882, 20.015], [9.481, 5.981, 19.905], [9.511, 9.486, 19.709], [5.175, 8.885, 14.518], [8.461, 2.436, 23.678], [5.649, 5.935, 23.611], [0.401, 2.434, 23.621], [2.89, 4.183, 21.861], [1.144, 3.185, 12.937], [9.853, 9.331, 11.79], [9.443, 0.677, 17.78], [4.308, 9.817, 12.211], [9.841, 1.773, 15.655], [3.279, 5.84, 16.195], [6.788, 7.614, 18.115], [3.484, 3.275, 16.33], [7.332, 9.593, 16.273], [6.304, 3.627, 15.605], [0.082, 0.344, 14.584], [8.139, 2.314, 16.288], [4.732, 5.36, 11.51], [7.884, 4.843, 14.727], [5.644, 10.156, 15.872], [1.868, 7.235, 14.699], [4.579, 1.805, 13.115], [4.463, 10.455, 17.402], [5.725, 1.238, 15.017]]}, "structure_after_r2SCAN": {"cell_angstrom": [10.5, 10.5, 29.0], "elements": "Si Si O O O O O Si O O Si O O O Si O O O Si O O Si Si O O O O Si O O O O Si O Si O Si O Si O O O O O Si O Si Si Si O O Si Si O O O O O O Si O O O O O Si O Si Si O Si O O O O Hf O Hf Hf Hf O O O O O O Hf Hf Hf O O O Hf Hf Hf O O O O O Hf O O O O Hf Hf O O Hf O Hf O O O Hf Hf O O O Hf Hf O O Hf O Hf Hf O Hf O Hf O O O O O O O O O O O O Ca Ca O O Nb O O O O Ca O O Ca O Nb Ca Ca O O", "tags": "0001110101000000110010010001101100011110110111111000000001011011000101102221221221121121121221121121222211112222121212121211112221221111111122221111111111111111111", "positions_angstrom": [[7.484, 8.54, 6.286], [7.099, 0.85, 6.275], [1.597, 6.34, 5.944], [7.978, 0.177, 11.892], [5.615, 3.169, 11.552], [9.283, 6.932, 10.713], [4.735, 9.194, 8.953], [2.958, 9.126, 11.813], [6.748, 2.186, 5.409], [5.864, 7.309, 12.254], [2.865, 2.581, 6.411], [6.34, 3.605, 7.519], [8.898, 7.745, 6.333], [1.711, 3.65, 5.975], [1.023, 4.974, 6.586], [5.766, 0.5, 7.175], [1.96, 5.043, 14.004], [7.832, 4.253, 12.294], [5.43, 6.338, 6.05], [4.28, 2.982, 5.771], [7.86, 2.366, 10.306], [6.027, 9.98, 8.425], [9.657, 0.68, 8.105], [9.759, 3.371, 13.863], [5.428, 6.012, 7.665], [2.886, 7.628, 7.901], [1.308, 4.886, 8.188], [3.407, 4.903, 14.683], [1.035, 6.234, 10.858], [9.919, 5.189, 6.394], [6.493, 0.293, 9.705], [10.003, 5.677, 12.962], [6.574, 5.019, 8.302], [10.076, 2.051, 8.899], [5.82, 3.424, 5.978], [1.641, 3.231, 10.16], [5.006, 8.42, 12.891], [2.674, 1.74, 13.766], [10.373, 6.856, 11.918], [6.456, 7.503, 5.62], [1.963, 10.198, 12.481], [9.835, 4.468, 9.876], [7.07, 8.876, 7.834], [0.306, 8.143, 12.728], [7.055, 3.574, 11.015], [6.69, 4.775, 9.904], [8.823, 4.715, 13.52], [1.907, 0.364, 14.04], [7.87, 0.718, 10.426], [3.097, 2.569, 8.011], [2.08, 8.963, 5.815], [1.762, 10.338, 6.645], [2.645, 7.499, 6.296], [8.332, 1.097, 7.295], [2.472, 10.2, 8.089], [7.482, 9.965, 5.475], [10.321, 6.966, 8.345], [2.514, 8.785, 10.313], [4.007, 6.961, 5.607], [10.322, 6.036, 9.734], [3.33, 7.895, 12.842], [2.395, 1.121, 5.89], [9.106, 10.439, 9.497], [3.701, 4.75, 9.602], [0.201, 0.15, 6.975], [9.241, 6.435, 7.223], [7.943, 5.784, 7.915], [10.498, 2.963, 10.125], [3.154, 8.936, 8.823], [10.341, 2.171, 11.496], [2.553, 3.907, 8.969], [5.884, 4.93, 5.322], [5.707, 4.458, 20.866], [5.71, 7.958, 20.859], [8.235, 0.965, 21.06], [0.208, 7.977, 18.724], [8.232, 7.963, 21.057], [4.451, 0.958, 22.443], [5.417, 0.91, 18.722], [9.7, 4.461, 22.455], [2.981, 7.955, 21.05], [4.37, 5.995, 18.744], [6.719, 4.4, 17.195], [0.46, 0.971, 20.862], [1.614, 2.77, 19.153], [1.583, 6.334, 19.234], [4.452, 4.456, 22.449], [8.161, 6.187, 17.481], [2.876, 9.664, 17.345], [5.741, 2.71, 22.823], [9.334, 7.896, 17.123], [0.456, 4.458, 20.872], [9.701, 7.961, 22.444], [8.142, 2.717, 17.621], [0.227, 4.482, 18.778], [3.301, 2.704, 22.878], [1.618, 9.632, 19.138], [9.617, 2.65, 19.031], [0.492, 9.713, 22.806], [2.35, 9.774, 15.147], [1.869, 9.709, 21.339], [0.459, 7.957, 20.861], [2.985, 0.961, 21.053], [3.302, 9.706, 22.864], [9.288, 4.452, 17.315], [0.336, 0.962, 18.739], [5.544, 4.381, 18.798], [4.588, 4.767, 13.616], [8.551, 6.216, 22.877], [9.704, 0.962, 22.446], [5.712, 0.968, 20.864], [1.865, 2.708, 21.352], [1.756, 4.66, 17.396], [5.74, 9.709, 22.811], [4.34, 2.729, 18.392], [7.117, 6.211, 21.348], [2.6, 2.843, 17.186], [8.232, 4.462, 21.069], [4.099, 8.045, 17.314], [3.302, 6.211, 22.874], [5.496, 7.987, 18.742], [7.119, 9.713, 21.347], [1.898, 0.941, 17.391], [1.538, 7.964, 17.1], [8.176, 9.598, 17.461], [6.816, 2.703, 19.247], [4.45, 7.956, 22.438], [1.864, 6.206, 21.351], [8.554, 9.712, 22.875], [2.839, 6.423, 17.51], [0.491, 6.213, 22.823], [7.117, 2.712, 21.354], [4.277, 9.801, 19.018], [6.867, 0.95, 17.316], [6.847, 9.684, 19.16], [0.802, 2.733, 16.007], [6.89, 6.154, 19.169], [9.559, 6.242, 18.989], [9.612, 9.751, 18.917], [5.306, 9.189, 14.296], [8.553, 2.711, 22.882], [5.74, 6.21, 22.815], [0.493, 2.708, 22.826], [2.981, 4.457, 21.066], [1.302, 3.435, 12.693], [10.148, 10.278, 11.894], [9.529, 0.993, 17.063], [4.502, 9.73, 11.887], [9.889, 2.0, 15.188], [3.411, 6.266, 15.604], [6.848, 7.934, 17.274], [3.766, 3.71, 15.803], [7.741, 9.981, 15.481], [6.247, 3.848, 14.86], [0.253, 0.588, 14.168], [8.111, 2.523, 15.602], [4.81, 5.46, 11.418], [8.024, 5.279, 14.773], [5.994, 10.602, 15.387], [1.661, 7.432, 14.491], [4.619, 1.53, 12.452], [4.538, 10.845, 16.713], [5.853, 1.531, 14.316]]}, "run_times": ["melt and quench of 2 cells with the learned potential PET-MAD, 64 runs (163 atoms): 3,437 to 7,328 s each on 4 vCPUs (AMD EPYC).", "r²SCAN relaxation, 128 runs (163 atoms): 124 to 927 s each on 16 vCPUs (AMD EPYC, Intel Xeon).", "HSE06 single point, 4 runs (163 atoms): 582 to 1,084 s each on 16 vCPUs (AMD EPYC, Intel Xeon)."]}